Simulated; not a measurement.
{"formula": "Sb6O7(SO4)2", "space_group": "Ccc2", "property": "infrared spectrum", "method": {"name": "r²SCAN, from the harmonic vibrations at Γ and the Born charges", "program": "dft", "known_error": "In our tests of r²SCAN on 200 measured infrared and Raman lines of 41 crystals, half of the frequencies were within 1.6% and nine in ten within 7%, soft ones worst, but no intensity was compared with a measurement."}, "notes": ["By symmetry, the optical modes are 34A2, seen in Raman spectra alone; and 33A1 + 34B1 + 34B2, seen in both Raman and infrared spectra.", "Only a few kinds of bond are examined in naming a mode's motion, so it may also stretch others.", "The lines are at their harmonic, transverse frequencies. Stability away from Γ wasn't calculated. Intensities are areas, averaged over directions and for a mole of the formula as it's written. A relative one has the largest as 100, and is null where symmetry forbids the line. Brackets give the direction of the field that is absorbed. Only the main shares of the kinetic energy are given.", "The values leave out spin–orbit coupling.", "The remaining notes are on the crystal's structure and ground state.", "The gap in r²SCAN is typically 20 to 30% too narrow, by our tests."], "caution": "Some of these results are doubtful; see the notes after them.", "structure": {"cell": {"a": 12.192, "b": 18.908, "c": 5.911}, "sites": [["Sb", "8d", 0.0905, 0.2084, 0], ["Sb", "8d", 0.1081, 0.0663, 0.366], ["Sb", "8d", 0.1901, 0.4343, 0.9782], ["O", "4a", 0, 0, 0.225], ["O", "8d", 0.0075, 0.1656, 0.2669], ["O", "8d", 0.0566, 0.2863, 0.5877], ["O", "8d", 0.077, 0.414, 0.5368], ["O", "8d", 0.1531, 0.1025, 0.046], ["O", "8d", 0.1906, 0.332, 0.3209], ["O", "8d", 0.2175, 0.3463, 0.7245], ["O", "8d", 0.24, 0.0012, 0.2562], ["S", "8d", 0.1328, 0.3458, 0.5343]], "relaxed_in": "r²SCAN", "starting_structure": "a measured one from the Crystallography Open Database"}, "values": {"infrared_active_lines": 101, "strongest_line_cm-1": 466, "its_intensity_km_per_mol": 1818, "total_intensity_km_per_mol": 22212, "highest_polar_longitudinal_frequency_cm-1": 1209, "lines": [{"frequency_cm-1": 29, "symmetry": "A2", "relative_intensity": null, "raman_active": true, "kinetic_energy": "Sb 71%, O 25%"}, {"frequency_cm-1": 39, "symmetry": "B1 (∥ a)", "relative_intensity": 0, "raman_active": true, "kinetic_energy": "Sb 48%, O 41%"}, {"frequency_cm-1": 46, "symmetry": "A2", "relative_intensity": null, "raman_active": true, "kinetic_energy": "O 59%, Sb 24%, S 17%"}, {"frequency_cm-1": 49, "symmetry": "A1 (∥ c)", "relative_intensity": 0, "raman_active": true, "kinetic_energy": "Sb 51%, O 43%"}, {"frequency_cm-1": 53, "symmetry": "B1 (∥ a)", "relative_intensity": 0, "raman_active": true, "kinetic_energy": "O 52%, Sb 39%"}, {"frequency_cm-1": 57, "symmetry": "B2 (∥ b)", "relative_intensity": 0, "raman_active": true, "kinetic_energy": "Sb 71%, O 23%"}, {"frequency_cm-1": 65, "symmetry": "B1 (∥ a)", "relative_intensity": 8, "raman_active": true, "kinetic_energy": "Sb 81%, O 15%"}, {"frequency_cm-1": 65, "symmetry": "A1 (∥ c)", "relative_intensity": 2, "raman_active": true, "kinetic_energy": "Sb 72%, O 24%"}, {"frequency_cm-1": 68, "symmetry": "B2 (∥ b)", "relative_intensity": 0, "raman_active": true, "kinetic_energy": "O 55%, Sb 35%"}, {"frequency_cm-1": 71, "symmetry": "B2 (∥ b)", "relative_intensity": 9, "raman_active": true, "kinetic_energy": "O 58%, Sb 38%"}, {"frequency_cm-1": 74, "symmetry": "A1 (∥ c)", "relative_intensity": 0, "raman_active": true, "kinetic_energy": "O 44%, Sb 42%"}, {"frequency_cm-1": 81, "symmetry": "B2 (∥ b)", "relative_intensity": 40, "raman_active": true, "kinetic_energy": "Sb 46%, O 41%"}, {"frequency_cm-1": 87, "symmetry": "B1 (∥ a)", "relative_intensity": 1, "raman_active": true, "kinetic_energy": "Sb 84%, O 15%"}, {"frequency_cm-1": 88, "symmetry": "A2", "relative_intensity": null, "raman_active": true, "kinetic_energy": "Sb 71%, O 22%"}, {"frequency_cm-1": 88, "symmetry": "B2 (∥ b)", "relative_intensity": 2, "raman_active": true, "kinetic_energy": "Sb 59%, O 38%"}, {"frequency_cm-1": 89, "symmetry": "A1 (∥ c)", "relative_intensity": 0, "raman_active": true, "kinetic_energy": "O 54%, Sb 36%"}, {"frequency_cm-1": 91, "symmetry": "B2 (∥ b)", "relative_intensity": 1, "raman_active": true, "kinetic_energy": "O 53%, Sb 33%"}, {"frequency_cm-1": 92, "symmetry": "A2", "relative_intensity": null, "raman_active": true, "kinetic_energy": "O 58%, Sb 30%"}, {"frequency_cm-1": 95, "symmetry": "A2", "relative_intensity": null, "raman_active": true, "kinetic_energy": "Sb 51%, O 44%"}, {"frequency_cm-1": 98, "symmetry": "B1 (∥ a)", "relative_intensity": 8, "raman_active": true, "kinetic_energy": "O 77%"}, {"frequency_cm-1": 100, "symmetry": "A1 (∥ c)", "relative_intensity": 17, "raman_active": true, "kinetic_energy": "O 67%, S 17%, Sb 16%", "motion": "shifts SO₄ groups"}, {"frequency_cm-1": 102, "symmetry": "B1 (∥ a)", "relative_intensity": 13, "raman_active": true, "kinetic_energy": "O 53%, Sb 35%"}, {"frequency_cm-1": 103, "symmetry": "A1 (∥ c)", "relative_intensity": 8, "raman_active": true, "kinetic_energy": "O 50%, Sb 47%"}, {"frequency_cm-1": 105, "symmetry": "B2 (∥ b)", "relative_intensity": 2, "raman_active": true, "kinetic_energy": "O 62%, Sb 21%, S 17%"}, {"frequency_cm-1": 105, "symmetry": "A2", "relative_intensity": null, "raman_active": true, "kinetic_energy": "Sb 55%, O 34%"}, {"frequency_cm-1": 109, "symmetry": "A2", "relative_intensity": null, "raman_active": true, "kinetic_energy": "O 57%, Sb 24%, S 19%", "motion": "shifts SO₄ groups"}, {"frequency_cm-1": 112, "symmetry": "A1 (∥ c)", "relative_intensity": 0, "raman_active": true, "kinetic_energy": "O 50%, Sb 41%"}, {"frequency_cm-1": 112, "symmetry": "B1 (∥ a)", "relative_intensity": 0, "raman_active": true, "kinetic_energy": "Sb 57%, O 40%"}, {"frequency_cm-1": 114, "symmetry": "B1 (∥ a)", "relative_intensity": 3, "raman_active": true, "kinetic_energy": "O 67%, S 17%, Sb 16%", "motion": "shifts SO₄ groups"}, {"frequency_cm-1": 120, "symmetry": "A1 (∥ c)", "relative_intensity": 0, "raman_active": true, "kinetic_energy": "Sb 84%"}, {"frequency_cm-1": 121, "symmetry": "A2", "relative_intensity": null, "raman_active": true, "kinetic_energy": "Sb 62%, O 37%"}, {"frequency_cm-1": 124, "symmetry": "B2 (∥ b)", "relative_intensity": 0, "raman_active": true, "kinetic_energy": "Sb 68%, O 30%"}, {"frequency_cm-1": 126, "symmetry": "B1 (∥ a)", "relative_intensity": 0, "raman_active": true, "kinetic_energy": "Sb 82%, O 16%"}, {"frequency_cm-1": 127, "symmetry": "A2", "relative_intensity": null, "raman_active": true, "kinetic_energy": "O 71%, Sb 24%", "motion": "turns SO₄ groups"}, {"frequency_cm-1": 138, "symmetry": "B2 (∥ b)", "relative_intensity": 12, "raman_active": true, "kinetic_energy": "O 69%, Sb 28%"}, {"frequency_cm-1": 140, "symmetry": "A1 (∥ c)", "relative_intensity": 0, "raman_active": true, "kinetic_energy": "O 74%, Sb 19%"}, {"frequency_cm-1": 144, "symmetry": "B2 (∥ b)", "relative_intensity": 0, "raman_active": true, "kinetic_energy": "Sb 73%, O 23%"}, {"frequency_cm-1": 151, "symmetry": "A2", "relative_intensity": null, "raman_active": true, "kinetic_energy": "Sb 81%, O 18%"}, {"frequency_cm-1": 151, "symmetry": "A1 (∥ c)", "relative_intensity": 0, "raman_active": true, "kinetic_energy": "Sb 65%, O 31%"}, {"frequency_cm-1": 154, "symmetry": "A2", "relative_intensity": null, "raman_active": true, "kinetic_energy": "Sb 82%, O 18%"}, {"frequency_cm-1": 155, "symmetry": "B1 (∥ a)", "relative_intensity": 0, "raman_active": true, "kinetic_energy": "O 59%, Sb 36%"}, {"frequency_cm-1": 166, "symmetry": "A1 (∥ c)", "relative_intensity": 0, "raman_active": true, "kinetic_energy": "Sb 71%, O 26%"}, {"frequency_cm-1": 167, "symmetry": "B2 (∥ b)", "relative_intensity": 6, "raman_active": true, "kinetic_energy": "Sb 56%, O 44%"}, {"frequency_cm-1": 167, "symmetry": "B1 (∥ a)", "relative_intensity": 2, "raman_active": true, "kinetic_energy": "Sb 55%, O 41%"}, {"frequency_cm-1": 175, "symmetry": "A2", "relative_intensity": null, "raman_active": true, "kinetic_energy": "O 52%, Sb 44%"}, {"frequency_cm-1": 180, "symmetry": "A1 (∥ c)", "relative_intensity": 0, "raman_active": true, "kinetic_energy": "O 58%, Sb 42%"}, {"frequency_cm-1": 182, "symmetry": "B2 (∥ b)", "relative_intensity": 0, "raman_active": true, "kinetic_energy": "Sb 66%, O 33%"}, {"frequency_cm-1": 187, "symmetry": "B1 (∥ a)", "relative_intensity": 7, "raman_active": true, "kinetic_energy": "Sb 51%, O 46%"}, {"frequency_cm-1": 188, "symmetry": "A1 (∥ c)", "relative_intensity": 23, "raman_active": true, "kinetic_energy": "O 69%, Sb 27%"}, {"frequency_cm-1": 189, "symmetry": "B2 (∥ b)", "relative_intensity": 9, "raman_active": true, "kinetic_energy": "Sb 60%, O 37%"}, {"frequency_cm-1": 192, "symmetry": "A2", "relative_intensity": null, "raman_active": true, "kinetic_energy": "O 52%, Sb 44%"}, {"frequency_cm-1": 197, "symmetry": "A2", "relative_intensity": null, "raman_active": true, "kinetic_energy": "Sb 82%, O 18%"}, {"frequency_cm-1": 197, "symmetry": "B1 (∥ a)", "relative_intensity": 0, "raman_active": true, "kinetic_energy": "Sb 67%, O 30%"}, {"frequency_cm-1": 205, "symmetry": "A1 (∥ c)", "relative_intensity": 0, "raman_active": true, "kinetic_energy": "Sb 84%"}, {"frequency_cm-1": 206, "symmetry": "B1 (∥ a)", "relative_intensity": 0, "raman_active": true, "kinetic_energy": "Sb 73%, O 26%"}, {"frequency_cm-1": 206, "symmetry": "B2 (∥ b)", "relative_intensity": 0, "raman_active": true, "kinetic_energy": "Sb 70%, O 27%"}, {"frequency_cm-1": 218, "symmetry": "A2", "relative_intensity": null, "raman_active": true, "kinetic_energy": "Sb 75%, O 21%"}, {"frequency_cm-1": 221, "symmetry": "B2 (∥ b)", "relative_intensity": 0, "raman_active": true, "kinetic_energy": "O 80%, Sb 19%"}, {"frequency_cm-1": 234, "symmetry": "A1 (∥ c)", "relative_intensity": 5, "raman_active": true, "kinetic_energy": "O 68%, Sb 31%"}, {"frequency_cm-1": 235, "symmetry": "B1 (∥ a)", "relative_intensity": 0, "raman_active": true, "kinetic_energy": "O 89%"}, {"frequency_cm-1": 245, "symmetry": "B2 (∥ b)", "relative_intensity": 0, "raman_active": true, "kinetic_energy": "O 71%, Sb 29%"}, {"frequency_cm-1": 270, "symmetry": "B1 (∥ a)", "relative_intensity": 3, "raman_active": true, "kinetic_energy": "O 88%"}, {"frequency_cm-1": 280, "symmetry": "A2", "relative_intensity": null, "raman_active": true, "kinetic_energy": "O 89%"}, {"frequency_cm-1": 280, "symmetry": "A1 (∥ c)", "relative_intensity": 0, "raman_active": true, "kinetic_energy": "O 70%, Sb 30%"}, {"frequency_cm-1": 289, "symmetry": "A2", "relative_intensity": null, "raman_active": true, "kinetic_energy": "O 82%, Sb 16%"}, {"frequency_cm-1": 304, "symmetry": "B1 (∥ a)", "relative_intensity": 5, "raman_active": true, "kinetic_energy": "O 82%, Sb 17%"}, {"frequency_cm-1": 313, "symmetry": "B2 (∥ b)", "relative_intensity": 9, "raman_active": true, "kinetic_energy": "O 91%"}, {"frequency_cm-1": 330, "symmetry": "A1 (∥ c)", "relative_intensity": 3, "raman_active": true, "kinetic_energy": "O 84%, Sb 16%"}, {"frequency_cm-1": 334, "symmetry": "A2", "relative_intensity": null, "raman_active": true, "kinetic_energy": "O 86%"}, {"frequency_cm-1": 337, "symmetry": "B2 (∥ b)", "relative_intensity": 0, "raman_active": true, "kinetic_energy": "O 87%"}, {"frequency_cm-1": 338, "symmetry": "B1 (∥ a)", "relative_intensity": 3, "raman_active": true, "kinetic_energy": "O 79%, Sb 20%", "motion": "stretches Sb–O"}, {"frequency_cm-1": 370, "symmetry": "A1 (∥ c)", "relative_intensity": 59, "raman_active": true, "kinetic_energy": "O 82%, Sb 17%", "motion": "stretches Sb–O"}, {"frequency_cm-1": 372, "symmetry": "A2", "relative_intensity": null, "raman_active": true, "kinetic_energy": "O 95%", "motion": "stretches Sb–O"}, {"frequency_cm-1": 383, "symmetry": "B1 (∥ a)", "relative_intensity": 20, "raman_active": true, "kinetic_energy": "O 93%", "motion": "stretches Sb–O"}, {"frequency_cm-1": 385, "symmetry": "A1 (∥ c)", "relative_intensity": 0, "raman_active": true, "kinetic_energy": "O 88%", "motion": "stretches Sb–O"}, {"frequency_cm-1": 396, "symmetry": "B2 (∥ b)", "relative_intensity": 34, "raman_active": true, "kinetic_energy": "O 92%", "motion": "stretches Sb–O"}, {"frequency_cm-1": 408, "symmetry": "A2", "relative_intensity": null, "raman_active": true, "kinetic_energy": "O 96%", "motion": "bends SO₄ groups"}, {"frequency_cm-1": 412, "symmetry": "B1 (∥ a)", "relative_intensity": 2, "raman_active": true, "kinetic_energy": "O 99%", "motion": "bends SO₄ groups"}, {"frequency_cm-1": 413, "symmetry": "A1 (∥ c)", "relative_intensity": 0, "raman_active": true, "kinetic_energy": "O 99%", "motion": "bends SO₄ groups"}, {"frequency_cm-1": 416, "symmetry": "B2 (∥ b)", "relative_intensity": 5, "raman_active": true, "kinetic_energy": "O 99%", "motion": "bends SO₄ groups"}, {"frequency_cm-1": 419, "symmetry": "A2", "relative_intensity": null, "raman_active": true, "kinetic_energy": "O 94%", "motion": "stretches Sb–O"}, {"frequency_cm-1": 432, "symmetry": "B1 (∥ a)", "relative_intensity": 2, "raman_active": true, "kinetic_energy": "O 96%", "motion": "stretches Sb–O"}, {"frequency_cm-1": 439, "symmetry": "B2 (∥ b)", "relative_intensity": 45, "raman_active": true, "kinetic_energy": "O 96%", "motion": "bends SO₄ groups"}, {"frequency_cm-1": 443, "symmetry": "A2", "relative_intensity": null, "raman_active": true, "kinetic_energy": "O 96%", "motion": "bends SO₄ groups"}, {"frequency_cm-1": 450, "symmetry": "A1 (∥ c)", "relative_intensity": 0, "raman_active": true, "kinetic_energy": "O 97%", "motion": "bends SO₄ groups"}, {"frequency_cm-1": 452, "symmetry": "B1 (∥ a)", "relative_intensity": 3, "raman_active": true, "kinetic_energy": "O 98%", "motion": "bends SO₄ groups"}, {"frequency_cm-1": 455, "symmetry": "B2 (∥ b)", "relative_intensity": 38, "raman_active": true, "kinetic_energy": "O 94%", "motion": "stretches Sb–O"}, {"frequency_cm-1": 455, "symmetry": "A2", "relative_intensity": null, "raman_active": true, "kinetic_energy": "O 97%", "motion": "stretches Sb–O"}, {"frequency_cm-1": 466, "symmetry": "A1 (∥ c)", "relative_intensity": 100, "raman_active": true, "kinetic_energy": "O 91%", "motion": "stretches Sb–O"}, {"frequency_cm-1": 473, "symmetry": "B1 (∥ a)", "relative_intensity": 7, "raman_active": true, "kinetic_energy": "O 95%", "motion": "stretches Sb–O"}, {"frequency_cm-1": 475, "symmetry": "A1 (∥ c)", "relative_intensity": 0, "raman_active": true, "kinetic_energy": "O 95%", "motion": "stretches Sb–O"}, {"frequency_cm-1": 476, "symmetry": "A2", "relative_intensity": null, "raman_active": true, "kinetic_energy": "O 93%", "motion": "stretches Sb–O"}, {"frequency_cm-1": 485, "symmetry": "B2 (∥ b)", "relative_intensity": 36, "raman_active": true, "kinetic_energy": "O 95%", "motion": "stretches Sb–O"}, {"frequency_cm-1": 493, "symmetry": "B2 (∥ b)", "relative_intensity": 0, "raman_active": true, "kinetic_energy": "O 95%", "motion": "stretches Sb–O"}, {"frequency_cm-1": 532, "symmetry": "A1 (∥ c)", "relative_intensity": 45, "raman_active": true, "kinetic_energy": "O 92%", "motion": "stretches Sb–O"}, {"frequency_cm-1": 532, "symmetry": "B1 (∥ a)", "relative_intensity": 64, "raman_active": true, "kinetic_energy": "O 94%", "motion": "stretches Sb–O"}, {"frequency_cm-1": 540, "symmetry": "A2", "relative_intensity": null, "raman_active": true, "kinetic_energy": "O 94%", "motion": "stretches Sb–O"}, {"frequency_cm-1": 565, "symmetry": "B1 (∥ a)", "relative_intensity": 31, "raman_active": true, "kinetic_energy": "O 93%", "motion": "stretches Sb–O"}, {"frequency_cm-1": 583, "symmetry": "B2 (∥ b)", "relative_intensity": 3, "raman_active": true, "kinetic_energy": "O 88%", "motion": "stretches Sb–O"}, {"frequency_cm-1": 588, "symmetry": "B1 (∥ a)", "relative_intensity": 4, "raman_active": true, "kinetic_energy": "O 79%, S 20%", "motion": "bends SO₄ groups"}, {"frequency_cm-1": 588, "symmetry": "B2 (∥ b)", "relative_intensity": 1, "raman_active": true, "kinetic_energy": "O 78%, S 21%", "motion": "bends SO₄ groups"}, {"frequency_cm-1": 589, "symmetry": "A1 (∥ c)", "relative_intensity": 11, "raman_active": true, "kinetic_energy": "O 74%, S 26%", "motion": "bends SO₄ groups"}, {"frequency_cm-1": 592, "symmetry": "A2", "relative_intensity": null, "raman_active": true, "kinetic_energy": "O 76%, S 24%", "motion": "bends SO₄ groups"}, {"frequency_cm-1": 595, "symmetry": "B1 (∥ a)", "relative_intensity": 1, "raman_active": true, "kinetic_energy": "O 75%, S 25%", "motion": "bends SO₄ groups"}, {"frequency_cm-1": 596, "symmetry": "A2", "relative_intensity": null, "raman_active": true, "kinetic_energy": "O 75%, S 25%", "motion": "bends SO₄ groups"}, {"frequency_cm-1": 596, "symmetry": "A1 (∥ c)", "relative_intensity": 1, "raman_active": true, "kinetic_energy": "O 79%, S 21%", "motion": "bends SO₄ groups"}, {"frequency_cm-1": 597, "symmetry": "B2 (∥ b)", "relative_intensity": 2, "raman_active": true, "kinetic_energy": "O 84%, S 15%", "motion": "bends SO₄ groups"}, {"frequency_cm-1": 602, "symmetry": "A1 (∥ c)", "relative_intensity": 2, "raman_active": true, "kinetic_energy": "O 96%", "motion": "stretches Sb–O"}, {"frequency_cm-1": 607, "symmetry": "B2 (∥ b)", "relative_intensity": 12, "raman_active": true, "kinetic_energy": "O 78%, S 21%", "motion": "bends SO₄ groups"}, {"frequency_cm-1": 608, "symmetry": "A2", "relative_intensity": null, "raman_active": true, "kinetic_energy": "O 80%, S 20%", "motion": "bends SO₄ groups"}, {"frequency_cm-1": 613, "symmetry": "B1 (∥ a)", "relative_intensity": 2, "raman_active": true, "kinetic_energy": "O 81%, S 18%", "motion": "bends SO₄ groups"}, {"frequency_cm-1": 621, "symmetry": "A1 (∥ c)", "relative_intensity": 0, "raman_active": true, "kinetic_energy": "O 85%", "motion": "bends SO₄ groups"}, {"frequency_cm-1": 639, "symmetry": "A1 (∥ c)", "relative_intensity": 8, "raman_active": true, "kinetic_energy": "O 94%", "motion": "stretches Sb–O"}, {"frequency_cm-1": 654, "symmetry": "A2", "relative_intensity": null, "raman_active": true, "kinetic_energy": "O 96%", "motion": "stretches Sb–O"}, {"frequency_cm-1": 658, "symmetry": "B2 (∥ b)", "relative_intensity": 6, "raman_active": true, "kinetic_energy": "O 95%", "motion": "stretches Sb–O"}, {"frequency_cm-1": 663, "symmetry": "B1 (∥ a)", "relative_intensity": 9, "raman_active": true, "kinetic_energy": "O 95%", "motion": "stretches Sb–O"}, {"frequency_cm-1": 679, "symmetry": "B2 (∥ b)", "relative_intensity": 11, "raman_active": true, "kinetic_energy": "O 96%", "motion": "stretches Sb–O"}, {"frequency_cm-1": 709, "symmetry": "B1 (∥ a)", "relative_intensity": 7, "raman_active": true, "kinetic_energy": "O 96%", "motion": "stretches Sb–O"}, {"frequency_cm-1": 718, "symmetry": "A2", "relative_intensity": null, "raman_active": true, "kinetic_energy": "O 95%", "motion": "stretches Sb–O"}, {"frequency_cm-1": 914, "symmetry": "B1 (∥ a)", "relative_intensity": 27, "raman_active": true, "kinetic_energy": "O 74%, S 26%", "motion": "stretches S–O"}, {"frequency_cm-1": 916, "symmetry": "A2", "relative_intensity": null, "raman_active": true, "kinetic_energy": "O 77%, S 23%", "motion": "stretches S–O"}, {"frequency_cm-1": 918, "symmetry": "A1 (∥ c)", "relative_intensity": 45, "raman_active": true, "kinetic_energy": "O 73%, S 27%", "motion": "stretches S–O"}, {"frequency_cm-1": 922, "symmetry": "B2 (∥ b)", "relative_intensity": 0, "raman_active": true, "kinetic_energy": "O 79%, S 21%", "motion": "stretches S–O"}, {"frequency_cm-1": 994, "symmetry": "B1 (∥ a)", "relative_intensity": 63, "raman_active": true, "kinetic_energy": "O 76%, S 23%", "motion": "stretches S–O"}, {"frequency_cm-1": 999, "symmetry": "A1 (∥ c)", "relative_intensity": 9, "raman_active": true, "kinetic_energy": "O 77%, S 23%", "motion": "stretches S–O"}, {"frequency_cm-1": 1001, "symmetry": "A2", "relative_intensity": null, "raman_active": true, "kinetic_energy": "O 75%, S 25%", "motion": "stretches S–O"}, {"frequency_cm-1": 1016, "symmetry": "B2 (∥ b)", "relative_intensity": 34, "raman_active": true, "kinetic_energy": "O 74%, S 26%", "motion": "stretches S–O"}, {"frequency_cm-1": 1093, "symmetry": "B1 (∥ a)", "relative_intensity": 28, "raman_active": true, "kinetic_energy": "O 60%, S 40%", "motion": "stretches S–O antisymmetrically"}, {"frequency_cm-1": 1095, "symmetry": "A2", "relative_intensity": null, "raman_active": true, "kinetic_energy": "O 60%, S 39%", "motion": "stretches S–O antisymmetrically"}, {"frequency_cm-1": 1101, "symmetry": "A1 (∥ c)", "relative_intensity": 82, "raman_active": true, "kinetic_energy": "O 59%, S 41%", "motion": "stretches S–O antisymmetrically"}, {"frequency_cm-1": 1104, "symmetry": "B2 (∥ b)", "relative_intensity": 61, "raman_active": true, "kinetic_energy": "O 58%, S 42%", "motion": "stretches S–O antisymmetrically"}, {"frequency_cm-1": 1172, "symmetry": "B1 (∥ a)", "relative_intensity": 15, "raman_active": true, "kinetic_energy": "O 56%, S 44%", "motion": "stretches S–O antisymmetrically"}, {"frequency_cm-1": 1185, "symmetry": "B2 (∥ b)", "relative_intensity": 56, "raman_active": true, "kinetic_energy": "O 55%, S 45%", "motion": "stretches S–O antisymmetrically"}, {"frequency_cm-1": 1185, "symmetry": "A2", "relative_intensity": null, "raman_active": true, "kinetic_energy": "O 55%, S 44%", "motion": "stretches S–O antisymmetrically"}, {"frequency_cm-1": 1203, "symmetry": "A1 (∥ c)", "relative_intensity": 13, "raman_active": true, "kinetic_energy": "O 55%, S 45%", "motion": "stretches S–O antisymmetrically"}]}, "ground_state": {"method": "r²SCAN", "program": "dft", "energy_above_hull_meV_per_atom": 0, "magnetic_order": "none"}, "notes_on_the_results": {"notes": ["The second strongest line, at 1101 cm⁻¹, is 82% as strong as the strongest, so a small error could make them change places.", "The Born charges, as means over directions and each element's atoms, are 3.92 for Sb, −2.15 for O and 4.36 for S. A line's dipole needn't follow from the mean Born charges, since their principal values run from 2.98 to 5.02 for Sb, from −4.69 to −0.82 for O and from 2.85 to 5.64 for S."]}, "run_times": {"this_property": ["r²SCAN DFPT Γ-point phonons, permittivity and Born charges with their ground state (46 atoms, 16 k-points, further k-points of its own for the field's response): 2.5 min on 16 vCPUs (AMD EPYC)."]}}